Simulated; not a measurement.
{"formula": "K2AgSb", "space_group": "Cmcm", "property": "lattice thermal conductivity", "of": {"temperature_K": 300}, "method": {"name": "the phonons' Boltzmann equation with three-phonon, four-phonon and isotope scattering, and wave-like tunnelling between branches, on forces from r²SCAN+rVV10", "program": "The DFT code, phono3py 4.13 and FourPhonon 1.3, with our own scripts for the force constants", "known_error": "In our test of r²SCAN near 300 K on 7 crystals with such strongly damped phonons, it was typically a factor of 1.4 from the measured value, and mostly too low."}, "notes": ["The conductivity is a mean over directions, for the perfect lattice as it is at 0 K, whether or not that survives to this temperature.", "The force constants were fitted to the forces in 140 randomly displaced supercells, with Born charges found by perturbation theory with r²SCAN.", "The strongest bonds set the cubic forces' share, which says little of a loosely held atom.", "The carriers' medians are weighted by the heat that each mode carries, and that of the free path needn't be the product of the other two. These medians follow whichever modes still carry the heat, so more scattering can raise them.", "Branches are counted from the lowest at each wavevector.", "The phonons' mesh has 1,386 wavevectors, and a listed mode's share of the heat is that of all its equivalent wavevectors together. The modes nearest Γ also stand for the longer waves that the mesh misses, so their shares, and those of the lowest frequencies, depend on the mesh.", "Tunnelling between branches is in the conductivity, and is left out of the shares of the heat and of the medians.", "Wavevectors q are in the reciprocal axes of the conventional cell.", "The values leave out spin–orbit coupling.", "The remaining notes are on the crystal's structure and ground state.", "The gap in r²SCAN+rVV10 is typically 20 to 30% too narrow, by our tests."], "caution": "Some of these results are doubtful; see the notes after them.", "structure": {"cell": {"a": 10.384, "b": 8.283, "c": 6.199}, "sites": [["K", "8g", 0.1719, 0.3526, 0.25], ["Ag", "4a", 0, 0, 0], ["Sb", "4c", 0, 0.7338, 0.25]], "relaxed_in": "r²SCAN+rVV10", "starting_structure": "a measured one from the Crystallography Open Database"}, "values": {"conductivity_W_per_m_K": 1.1, "conductivity_by_axis_W_per_m_K": {"a": 0.99, "b": 0.99, "c": 1.3}, "isotopically_pure_conductivity_W_per_m_K": 1.1, "conductivity_in_100_nm_grains_W_per_m_K": 0.83, "conductivity_by_axis_within_one_100_nm_grain_W_per_m_K": {"a": 0.74, "b": 0.73, "c": 1.0}, "frequency_below_which_heat_is_carried_in_100_nm_grains_cm-1": {"50%": 33, "90%": 105}, "percent_of_heat_by_the_lowest_three_branches_in_100_nm_grains": 74, "lattice_thermal_diffusivity_mm2_per_s": 0.89, "isochoric_heat_capacity_MJ_per_m3_K": 1.22, "heat_carriers": {"median_free_path_nm": 18, "median_speed_km_per_s": 1.7, "median_lifetime_ps": 9.3, "percent_of_heat_capacity_that_carries_half_the_heat": 1.1}, "frequency_below_which_heat_is_carried_cm-1": {"50%": 28, "90%": 94}, "percent_of_heat_by_frequency_cm-1": {"0 to 20": 34, "20 to 40": 40, "40 to 60": 9, "60 to 80": 4, "80 to 100": 5, "100 to 120": 4, "over 120": 4}, "percent_of_heat_by_branch": {"1": 27, "2": 30, "3": 23, "4": 1, "5": 0, "6": 1, "7 to 24": 17}, "modes_that_carry_the_most_heat": [{"branch": 3, "at": "q = (0, 1/9, 0)", "equivalent_wavevectors": 2, "frequency_cm-1": 14, "speed_km_per_s": 3.1, "lifetime_ps": 57, "percent_of_heat": 2.2}, {"branch": 2, "at": "q = (1/7, 1/9, 1/11)", "equivalent_wavevectors": 8, "frequency_cm-1": 16, "speed_km_per_s": 2.3, "lifetime_ps": 31, "percent_of_heat": 2.2}, {"branch": 3, "at": "q = (1/7, 1/9, 1/11)", "equivalent_wavevectors": 8, "frequency_cm-1": 24, "speed_km_per_s": 3.0, "lifetime_ps": 16, "percent_of_heat": 1.9}, {"branch": 2, "at": "q = (1/7, 0, 0)", "equivalent_wavevectors": 2, "frequency_cm-1": 7, "speed_km_per_s": 1.4, "lifetime_ps": 230, "percent_of_heat": 1.9}, {"branch": 3, "at": "q = (1/7, 0, 0)", "equivalent_wavevectors": 2, "frequency_cm-1": 15, "speed_km_per_s": 3.2, "lifetime_ps": 43, "percent_of_heat": 1.8}, {"branch": 2, "at": "q = (0, 0, 1/11)", "equivalent_wavevectors": 2, "frequency_cm-1": 11, "speed_km_per_s": 2.3, "lifetime_ps": 75, "percent_of_heat": 1.7}, {"branch": 2, "at": "q = (0, 1/9, 0)", "equivalent_wavevectors": 2, "frequency_cm-1": 10, "speed_km_per_s": 2.2, "lifetime_ps": 87, "percent_of_heat": 1.7}, {"branch": 1, "at": "q = (1/7, 1/9, 0)", "equivalent_wavevectors": 4, "frequency_cm-1": 12, "speed_km_per_s": 2.0, "lifetime_ps": 58, "percent_of_heat": 1.7}], "heat_capacity_weighted_anharmonic_linewidth_percent_of_frequency": 4.5, "that_linewidth_without_four_phonon_scattering_percent": 2.7, "cubic_forces_at_classical_thermal_displacements_percent_of_harmonic": 26, "four_phonon_percent_of_heat_carrying_phonons_scattering": 14, "tunnelling_percent_of_conductivity": 9}, "ground_state": {"method": "r²SCAN+rVV10", "program": "dft", "energy_above_hull_meV_per_atom": 0, "magnetic_order": "none"}, "notes_on_the_results": {"notes": ["The conductivity would be 18% higher without four-phonon scattering, and unchanged in the relaxation-time approximation.", "Our own correction for the longest sound waves, which phono3py's mesh samples poorly, gives 10% of the conductivity.", "The grains' walls are taken to scatter every phonon. The conductivity in grains includes 0.10 W/(m K) of tunnelling, which was calculated again with the walls' scattering added to the modes' widths. The values by axis within one grain include tunnelling.", "Tunnelling isn't calculated again for the mean values without four-phonon scattering and with one isotope of each element, but is held at 0.10 W/(m K).", "By the fitted force constants, the lowest optical mode at Γ is 57 cm⁻¹, moving the atoms mostly along a, with 100% of its kinetic energy on Ag; and the lowest mode of the waves that double the cell, at the zone-boundary point q = (1, 0, 0), is 25 cm⁻¹, moving the atoms mostly along a, with 52% of its kinetic energy on Sb and 48% on K. Under 40 cm⁻¹ the fit can be off by tens of cm⁻¹, and can hide a weak instability. A mode can be low because its atoms are heavy, so these shares needn't show which atom is held most loosely.", "At 300 K its phonons are strongly damped. Heat then also shifts their frequencies, which is left out, and can change the value by a third or more.", "A separate calculation of its harmonic spectrum, by frozen waves, found no imaginary mode at its own wavevectors.", "The remaining notes are on the crystal's structure and ground state.", "The crystal's relaxation began in space group C222_1 with 8 atoms in the primitive cell, and ended within 0.03 Å of the higher symmetry of space group Cmcm."]}, "run_times": {"this_property": ["Drawing of randomly displaced supercells: 1 s on 4 vCPUs (Intel Xeon).", "r²SCAN+rVV10 single point, 122 runs: from 6 s (24 atoms, 12 k-points) to 27 s (40 atoms, 16 k-points) on 16 vCPUs, summing to 29 min.", "r²SCAN+rVV10 single point, 22 runs (24 atoms): from 12 s (2×2×2 k-mesh) to 29 s (9 k-points) on 4 vCPUs, summing to 8.5 min.", "r²SCAN DFPT permittivity and Born charges with their ground state (8 atoms, 72 k-points, 480-point k-mesh for the density and further k-points of its own for the field's response): 76 s on 16 vCPUs (AMD EPYC).", "phono3py and FourPhonon, phonon Boltzmann transport with three-phonon scattering and randomly sampled four-phonon processes, after a fit of force constants to given forces (8 atoms, 1,386 three-phonon q-points): 5.3 min on 16 vCPUs (Intel Xeon).", "Together these used 10 vCPU-hours."]}}